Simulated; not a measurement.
{"formula": "LiAlSe2", "space_group": "Pna2_1", "property": "lattice thermal conductivity", "of": {"temperature_K": 600}, "method": {"name": "the phonons' Boltzmann equation with three-phonon, four-phonon and isotope scattering, and wave-like tunnelling between branches, on forces from r²SCAN", "program": "The DFT code, phono3py 4.13 and FourPhonon 1.3, with our own scripts for the force constants", "known_error": "In our test of r²SCAN near 300 K on 7 crystals with such strongly damped phonons, it was typically a factor of 1.4 from the measured value, and mostly too low."}, "notes": ["The conductivity is a mean over directions, for the perfect lattice as it is at 0 K, whether or not that survives to this temperature.", "The force constants were fitted to the forces in 86 randomly displaced supercells, with Born charges found by perturbation theory with r²SCAN.", "The strongest bonds set the cubic forces' share, which says little of a loosely held atom.", "The carriers' medians are weighted by the heat that each mode carries, and that of the free path needn't be the product of the other two. These medians follow whichever modes still carry the heat, so more scattering can raise them.", "Branches are counted from the lowest at each wavevector.", "The phonons' mesh has 441 wavevectors, and a listed mode's share of the heat is that of all its equivalent wavevectors together. The modes nearest Γ also stand for the longer waves that the mesh misses, so their shares, and those of the lowest frequencies, depend on the mesh. The four-phonon rates are sampled at random, so the lifetime and share of a mode that is scattered mostly that way can be far off.", "Tunnelling between branches is in the conductivity, and is left out of the shares of the heat and of the medians.", "An element's sites are numbered in the order in which the structure lists them.", "Wavevectors q are in the reciprocal axes of the conventional cell.", "The remaining notes are on the crystal's structure and ground state.", "The gap in r²SCAN is typically 20 to 30% too narrow, by our tests."], "caution": "Some of these results are doubtful; see the notes after them.", "values": {"conductivity_W_per_m_K": 4.1, "conductivity_by_axis_W_per_m_K": {"a": 4.1, "b": 3.8, "c": 4.5}, "isotopically_pure_conductivity_W_per_m_K": 4.2, "conductivity_in_100_nm_grains_W_per_m_K": 2.4, "conductivity_by_axis_within_one_100_nm_grain_W_per_m_K": {"a": 2.5, "b": 2.2, "c": 2.6}, "frequency_below_which_heat_is_carried_in_100_nm_grains_cm-1": {"50%": 47, "90%": 112}, "percent_of_heat_by_the_lowest_three_branches_in_100_nm_grains": 64, "lattice_thermal_diffusivity_mm2_per_s": 2.4, "isochoric_heat_capacity_MJ_per_m3_K": 1.72, "heat_carriers": {"median_free_path_nm": 73, "median_speed_km_per_s": 2.2, "median_lifetime_ps": 29, "percent_of_heat_capacity_that_carries_half_the_heat": 0.74}, "frequency_below_which_heat_is_carried_cm-1": {"50%": 37, "90%": 98}, "percent_of_heat_by_frequency_cm-1": {"0 to 20": 13, "20 to 40": 42, "40 to 60": 24, "60 to 80": 5, "80 to 100": 6, "100 to 120": 5, "over 120": 4}, "percent_of_heat_by_branch": {"1": 28, "2": 31, "3": 19, "4": 3, "5": 1, "6": 1, "7 to 48": 17}, "modes_that_carry_the_most_heat": [{"branch": 2, "at": "q = (1/7, 1/7, 1/9)", "equivalent_wavevectors": 8, "frequency_cm-1": 27, "speed_km_per_s": 2.6, "lifetime_ps": 60, "percent_of_heat": 3.0}, {"branch": 3, "at": "q = (0, 0, 1/9)", "equivalent_wavevectors": 2, "frequency_cm-1": 28, "speed_km_per_s": 4.8, "lifetime_ps": 60, "percent_of_heat": 2.9}, {"branch": 2, "at": "q = (1/7, 0, 1/9)", "equivalent_wavevectors": 4, "frequency_cm-1": 24, "speed_km_per_s": 2.8, "lifetime_ps": 73, "percent_of_heat": 2.4}, {"branch": 2, "at": "q = (0, 1/7, 0)", "equivalent_wavevectors": 2, "frequency_cm-1": 15, "speed_km_per_s": 2.5, "lifetime_ps": 160, "percent_of_heat": 2.2}, {"branch": 2, "at": "q = (0, 0, 1/9)", "equivalent_wavevectors": 2, "frequency_cm-1": 13, "speed_km_per_s": 2.3, "lifetime_ps": 190, "percent_of_heat": 2.1}, {"branch": 3, "at": "q = (1/7, 1/7, 1/9)", "equivalent_wavevectors": 8, "frequency_cm-1": 46, "speed_km_per_s": 4.0, "lifetime_ps": 18, "percent_of_heat": 2.1}, {"branch": 1, "at": "q = (0, 1/7, 0)", "equivalent_wavevectors": 2, "frequency_cm-1": 14, "speed_km_per_s": 2.5, "lifetime_ps": 160, "percent_of_heat": 2.1}, {"branch": 3, "at": "q = (0, 1/7, 1/9)", "equivalent_wavevectors": 4, "frequency_cm-1": 35, "speed_km_per_s": 4.1, "lifetime_ps": 31, "percent_of_heat": 2.0}], "heat_capacity_weighted_anharmonic_linewidth_percent_of_frequency": 4.4, "that_linewidth_without_four_phonon_scattering_percent": 1.2, "cubic_forces_at_classical_thermal_displacements_percent_of_harmonic": 29, "four_phonon_percent_of_heat_carrying_phonons_scattering": 20, "tunnelling_percent_of_conductivity": 4}, "structure": {"cell": {"a": 6.855, "b": 8.284, "c": 6.563}, "sites": [["Li", "4a", 0.0865, 0.1221, 0], ["Al", "4a", 0.0733, 0.626, 0.0037], ["Se", "4a", 0.0644, 0.616, 0.3692], ["Se", "4a", 0.0943, 0.1369, 0.39]], "relaxed_in": "r²SCAN", "starting_structure": "a measured one from the Crystallography Open Database"}, "ground_state": {"method": "r²SCAN", "program": "dft", "energy_above_hull_meV_per_atom": 0, "magnetic_order": "none"}, "notes_on_the_results": {"notes": ["The conductivity would be 28% higher without four-phonon scattering, and unchanged in the relaxation-time approximation.", "Our own correction for the longest sound waves, which phono3py's mesh samples poorly, gives 14% of the conductivity.", "The grains' walls are taken to scatter every phonon. The conductivity in grains includes 0.18 W/(m K) of tunnelling, which was calculated again with the walls' scattering added to the modes' widths. The values by axis within one grain include tunnelling.", "Tunnelling isn't calculated again for the mean values without four-phonon scattering and with one isotope of each element, but is held at 0.17 W/(m K).", "By the fitted force constants, the lowest optical mode at Γ is 60 cm⁻¹, with 87% of its kinetic energy on Se (55% on Se2 and 33% on Se1); and the lowest mode of the waves that double the cell, at q = (0, 0, 1/2), is 47 cm⁻¹, moving the atoms mostly along a, with 85% of its kinetic energy on Se (46% on Se1 and 39% on Se2) and 12% on Al. A mode can be low because its atoms are heavy, so these shares needn't show which atom is held most loosely.", "At 600 K its phonons are strongly damped. Heat then also shifts their frequencies, which is left out, and can change the value by a third or more.", "A separate calculation of its harmonic spectrum, by frozen waves, found no imaginary mode at its own wavevectors."]}, "run_times": {"this_property": ["Drawing of randomly displaced supercells: 2 s on 4 vCPUs (AMD EPYC).", "r²SCAN single point, 90 runs: from 8 s (48 atoms, 6 k-points) to 40 s (80 atoms, 12 k-points) on 16 vCPUs, summing to 28 min.", "r²SCAN DFPT permittivity and Born charges with their ground state (16 atoms, 36 k-points, further k-points of its own for the field's response): 33 s on 16 vCPUs (AMD EPYC).", "phono3py and FourPhonon, phonon Boltzmann transport with three-phonon scattering and randomly sampled four-phonon processes, after a fit of force constants to given forces (16 atoms, 441 three-phonon q-points): 2.8 min on 16 vCPUs (AMD EPYC).", "Together these used 8.4 vCPU-hours."]}}